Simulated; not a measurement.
{"material": "amorphous Hf₇₅Si₉Zr₉Ta₇ oxide", "family": "optical oxide films and glasses", "design": {"base": "Hf", "second": "Zr", "second_percent": 9, "third": "Ta", "third_percent": 7, "fourth": "Si", "fourth_percent": 9}, "nominal_atomic_percent": {"Hf": 24.71, "O": 67.05, "Si": 2.97, "Ta": 2.31, "Zr": 2.97}, "method": "One cell of this glass, which learned potentials quenched from the melt and DFT then relaxed. One cell's values scatter about the glass's. Springs kept the hot anions from pairing. So fast a quench leaves more disorder than a real glass has, and the composition may really crystallise or unmix. VASP then calculated the cells in r²SCAN+rVV10 at one k-point, without spin. A cell counts as relaxed if no force is over 0.15 eV/Å. A learned potential proposes how the ions follow a strain or a field, and directions in which it slides are pinned. That can leave one cell's modulus a fifth too high. The moduli are Voigt's averages, an upper bound. Neighbours are counted within 1.32 times the cation's usual distance to its three nearest anions, and their means are over the cations. The mean bond length averages each kind of bond's median. The formation energy is from the elements' crystals and molecules, whose runs had their own cutoff and k-meshes, with no correction. The electrons' responses are plain r²SCAN's. The spectrum is of independent electrons on a finer mesh, with the empty bands raised by HSE06's shift. Tauc's line is fitted where α is 30,000 to 200,000 per cm, and no gap is given where it ends well below the cells' lowest transitions. The index is at 633 nm, from ε∞ in a finite field, with that spectrum's dispersion.", "check_against_measurements": {"summary": "Against measurements on dense films and bulk glasses of oxides and oxynitrides, this method's mean error, and its root-mean-square error in a change, were: density 1% low and 5% (45 cases); Young's modulus 18% low and 21% (29 cases); index 1% high and 3% (34 cases); dielectric constant κ 3% low and 37% (76 cases); Tauc gap 13% low and 23% (31 cases, and 1 with no value). Over amorphous materials of all sorts, they were 1% high and 2% for 50 bond lengths, and 1% high and 13% for 53 coordination numbers. No formation energy or thermal conductivity was compared.", "properties": {"density": {"bar": "met", "least_change_taken_as_resolved": "12%"}, "Young's modulus": {"bar": "missed, with an error in a change of 21% (23% among films), against a bar of 11% and 64% for predicting no change", "least_change_taken_as_resolved": "26%"}, "refractive index": {"bar": "missed, with an error in a change of 4.1% among films, against a bar of 3.5% and 19% for predicting no change", "least_change_taken_as_resolved": "7%"}, "dielectric constant κ": {"bar": "missed, with an error in a change of 37% (45% among films), against a bar of 15% and 90% for predicting no change", "least_change_taken_as_resolved": "57%"}, "Tauc gap": {"bar": "missed, with an error in a change of 23%, against a bar of 9% and 39% for predicting no change", "least_change_taken_as_resolved": "26%"}, "mean bond length": {"bar": "missed, with an error in a change of 2.7% among films, against a bar of 2% and 22% for predicting no change", "least_change_taken_as_resolved": "4%"}, "mean coordination number": {"bar": "missed, with an error in a change of 13% (15% among films), against a bar of 10% and 69% for predicting no change", "least_change_taken_as_resolved": "17%"}}}, "atoms_in_the_cell": {"Hf": 24, "O": 65, "Si": 3, "Ta": 2, "Zr": 3}, "density_g_per_cm3": 8.462, "youngs_modulus_gpa": 112.15, "mean_coordination": 6.125, "mean_bond_length_angstrom": 2.076, "formation_energy_ev_per_atom": -3.581, "static_dielectric_constant": 19.388, "refractive_index": 2.071, "tauc_gap_ev": 5.286, "bulk_modulus_gpa": 106.662, "shear_modulus_gpa": 42.329, "electronic_dielectric_constant": 4.162, "hse06_gap_between_levels_at_gamma_ev": 5.114, "failures": [], "structure_from_the_learned_potential": {"cubic_cell_side_angstrom": 10.603, "positions_angstrom": {"Hf": [[2.627, 0.214, 9.693], [10.164, 8.133, 9.436], [4.395, 8.072, 5.459], [2.375, 9.639, 2.436], [0.241, 10.516, 7.535], [4.362, 2.08, 1.335], [0.037, 4.065, 9.876], [10.531, 1.419, 1.103], [2.021, 4.741, 1.992], [7.845, 8.842, 6.589], [7.084, 5.675, 4.592], [3.415, 3.782, 9.261], [7.742, 0.475, 9.469], [2.919, 0.76, 5.788], [0.661, 3.695, 6.558], [6.754, 7.187, 9.819], [8.612, 5.795, 1.433], [2.979, 7.034, 10.186], [8.867, 5.839, 7.501], [8.332, 2.698, 6.679], [5.336, 5.421, 7.452], [6.795, 3.725, 9.996], [7.499, 0.901, 2.203], [5.052, 9.645, 8.199]], "O": [[7.309, 4.547, 6.426], [1.549, 3.646, 8.388], [8.767, 7.382, 2.85], [0.063, 8.272, 7.25], [9.895, 6.045, 9.37], [2.711, 7.858, 1.469], [3.615, 4.59, 6.641], [1.848, 5.024, 10.486], [10.552, 5.39, 1.983], [0.132, 8.288, 0.765], [6.247, 8.849, 5.5], [6.708, 1.619, 0.403], [9.577, 3.787, 5.304], [4.47, 0.709, 8.959], [1.541, 7.123, 8.803], [8.2, 4.763, 3.133], [4.022, 9.806, 6.487], [6.535, 9.689, 2.02], [0.235, 1.721, 3.502], [5.786, 1.772, 2.959], [2.931, 2.182, 10.463], [3.355, 5.761, 3.613], [9.215, 9.979, 8.751], [3.753, 5.652, 1.142], [1.588, 0.246, 1.033], [4.525, 2.049, 5.28], [4.187, 10.443, 1.087], [0.971, 9.706, 9.27], [5.177, 7.823, 0.695], [8.726, 10.229, 3.272], [8.258, 7.688, 8.341], [2.074, 0.845, 7.816], [8.892, 2.297, 2.169], [6.331, 9.536, 10.03], [10.315, 1.98, 9.87], [8.875, 10.577, 0.756], [1.336, 4.327, 4.002], [6.898, 10.335, 7.718], [5.639, 4.038, 4.325], [10.184, 1.773, 6.729], [3.324, 3.192, 2.587], [5.286, 3.595, 8.426], [6.767, 5.615, 0.501], [3.903, 8.454, 3.565], [0.447, 5.8, 6.714], [4.991, 3.585, 0.299], [2.628, 7.429, 6.338], [3.538, 8.909, 9.463], [8.37, 7.774, 0.357], [5.38, 6.321, 5.642], [5.612, 7.572, 8.066], [7.637, 2.276, 8.564], [7.269, 1.957, 5.104], [9.578, 3.962, 7.922], [1.222, 10.206, 5.754], [7.114, 5.439, 8.694], [0.745, 3.215, 1.348], [8.736, 4.1, 0.153], [8.267, 6.889, 5.805], [9.172, 10.148, 5.995], [6.07, 6.628, 3.112], [0.441, 9.303, 3.062], [2.082, 2.606, 5.685], [4.111, 5.764, 9.111], [2.857, 0.304, 3.836]], "Si": [[1.283, 7.161, 7.163], [5.491, 9.445, 0.855], [5.868, 2.431, 4.47]], "Ta": [[9.344, 8.837, 1.927], [4.361, 6.87, 2.445]], "Zr": [[10.37, 0.095, 4.442], [3.404, 3.962, 4.773], [10.068, 3.684, 3.32]]}}, "structure_relaxed_by_dft": {"cubic_cell_side_angstrom": 10.585, "positions_angstrom": {"Hf": [[2.623, 0.214, 9.683], [10.144, 8.122, 9.43], [4.41, 8.083, 5.423], [2.369, 9.595, 2.426], [0.232, 10.523, 7.544], [4.365, 2.071, 1.319], [0.016, 4.055, 9.875], [10.514, 1.405, 1.112], [2.015, 4.734, 1.979], [7.86, 8.843, 6.596], [7.085, 5.687, 4.588], [3.404, 3.785, 9.255], [7.74, 0.492, 9.468], [2.915, 0.767, 5.801], [0.681, 3.695, 6.573], [6.731, 7.18, 9.789], [8.561, 5.784, 1.441], [2.958, 7.018, 10.165], [8.853, 5.831, 7.493], [8.328, 2.695, 6.662], [5.312, 5.416, 7.431], [6.777, 3.716, 9.96], [7.486, 0.904, 2.231], [5.048, 9.635, 8.19]], "O": [[7.32, 4.537, 6.404], [1.533, 3.619, 8.405], [8.746, 7.352, 2.875], [0.032, 8.266, 7.23], [9.872, 6.028, 9.367], [2.685, 7.804, 1.472], [3.561, 4.589, 6.638], [1.841, 5.032, 10.455], [10.502, 5.359, 1.932], [0.132, 8.281, 0.77], [6.269, 8.831, 5.485], [6.691, 1.608, 0.416], [9.588, 3.767, 5.3], [4.483, 0.718, 8.968], [1.531, 7.128, 8.77], [8.18, 4.738, 3.142], [4.043, 9.795, 6.464], [6.553, 9.662, 2.022], [0.242, 1.706, 3.454], [5.762, 1.778, 2.951], [2.919, 2.18, 10.451], [3.361, 5.75, 3.606], [9.193, 9.941, 8.741], [3.748, 5.626, 1.117], [1.597, 0.242, 1.035], [4.511, 2.036, 5.272], [4.19, 10.417, 1.1], [0.972, 9.691, 9.263], [5.166, 7.809, 0.694], [8.736, 10.223, 3.273], [8.237, 7.674, 8.34], [2.086, 0.859, 7.811], [8.874, 2.297, 2.156], [6.338, 9.514, 10.018], [10.254, 1.948, 9.848], [8.851, 10.554, 0.765], [1.339, 4.34, 3.966], [6.894, 10.326, 7.716], [5.63, 4.037, 4.336], [10.186, 1.785, 6.742], [3.321, 3.193, 2.567], [5.257, 3.587, 8.392], [6.734, 5.608, 0.491], [3.938, 8.447, 3.519], [0.44, 5.797, 6.703], [4.983, 3.585, 0.29], [2.618, 7.445, 6.3], [3.536, 8.897, 9.454], [8.343, 7.75, 0.373], [5.366, 6.312, 5.625], [5.602, 7.567, 8.034], [7.621, 2.284, 8.544], [7.264, 1.945, 5.078], [9.561, 3.958, 7.913], [1.225, 10.185, 5.784], [7.086, 5.429, 8.671], [0.748, 3.204, 1.309], [8.696, 4.083, 0.148], [8.263, 6.886, 5.807], [9.169, 10.169, 5.989], [6.088, 6.6, 3.083], [0.445, 9.255, 3.074], [2.061, 2.597, 5.64], [4.115, 5.773, 9.095], [2.804, 0.264, 3.855]], "Si": [[1.272, 7.167, 7.131], [5.495, 9.426, 0.861], [5.856, 2.429, 4.465]], "Ta": [[9.311, 8.814, 1.937], [4.369, 6.838, 2.423]], "Zr": [[10.393, 0.087, 4.438], [3.391, 3.956, 4.751], [10.044, 3.675, 3.31]]}}, "run_times": ["melt and quench on the learned potential PET-MAD-S 1.6 (with VASP's single points, to correct its pressure), 6 runs (97 to 101 atoms): 3,054 to 8,871 s each on 4 vCPUs (AMD EPYC, Intel Xeon).", "r²SCAN+rVV10 relaxation in VASP, 6 runs (97 to 101 atoms): 237 to 533 s each on 16 vCPUs (AMD EPYC, Intel Xeon).", "r²SCAN response to a field in VASP, 4 runs (97 to 100 atoms): 879 to 2,095 s each on 16 vCPUs (AMD EPYC).", "r²SCAN+rVV10 force constants in VASP, 4 runs (97 to 100 atoms): 489 to 1,991 s each on 16 vCPUs (AMD EPYC, Intel Xeon).", "r²SCAN+rVV10 elastic constants in VASP, 6 runs (97 to 101 atoms): 714 to 1,346 s each on 16 vCPUs (AMD EPYC, Intel Xeon).", "HSE06 levels in VASP, 4 runs (97 to 100 atoms): 195 to 308 s each on 16 vCPUs (AMD EPYC, Intel Xeon).", "r²SCAN optical spectrum in VASP, 4 runs (97 to 100 atoms): 446 to 883 s each on 16 vCPUs (AMD EPYC, Intel Xeon)."]}